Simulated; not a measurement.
{"formula": "AgMoAsO6", "space_group": "P-31c", "property": "band gap", "method": {"name": "HSE06, without phonons or spin–orbit coupling, but for the values that name the coupling", "program": "dft", "known_error": "In our tests on nine compounds of Cu with an early transition metal, HSE06 was usually too wide, by 0.3 eV on average, and in two such oxides of Ag it was within 0.25."}, "notes": ["The change that spin–orbit coupling makes to the gap is from HSE06 made self-consistent with it."], "caution": "The crystal's structure or ground state is in some doubt; see the notes after the results.", "structure": {"cell": {"a": 5.046, "c": 10.106}, "sites": [["Ag", "2b", 0, 0, 0], ["Mo", "2c", "1/3", "2/3", 0.25], ["As", "2d", "2/3", "1/3", 0.25], ["O", "12i", 0.0126, 0.3906, 0.6471]], "relaxed_in": "r²SCAN", "starting_structure": "a calculated one from the Alexandria database"}, "values": {"band_gap_eV": 1.02, "gap_type": "indirect", "valence_top_at": "M", "conduction_bottom_at": "Γ", "least_direct_gap_eV": 1.27, "least_direct_gap_at": "Γ", "band_gap_with_spin_orbit_eV": 0.99, "least_direct_gap_with_spin_orbit_eV": 1.23}, "ground_state": {"method": "r²SCAN", "program": "dft", "energy_above_hull_meV_per_atom": 99, "band_gap_eV": 0.09, "magnetic_order": "none"}, "notes_on_the_results": {"notes": ["The remaining notes are on the crystal's structure and ground state.", "Another structure of this formula, one from the Materials Project in space group P2_12_12_1, lies 99 meV per atom below the crystal."]}, "run_times": {"this_property": ["HSE06 single point with band energies (18 atoms, 75 k-points, bands at 4 k-points): 56 s on 16 vCPUs (Intel Xeon).", "r²SCAN+SOC single point with band energies (18 atoms, 150 k-points, with a search for the band edges over many further k-points): 23 s on 16 vCPUs (Intel Xeon).", "HSE06+SOC single point with band energies (18 atoms, 75 k-points, bands at 1 k-point): 4.4 min on 32 vCPUs (Intel Xeon).", "Together these used 2.7 vCPU-hours."]}}